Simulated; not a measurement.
{"formula": "HoCuPb", "space_group": "P6_3mc", "property": "surface energy and work function", "of": {"face": "(0 0 0 1)", "terminations": ["half a plane of Ho, with Cu at 1.23 Å beneath it as cut", "half a plane of Ho, with Pb at 1.69 Å beneath it as cut"]}, "method": {"name": "r²SCAN on a slab", "program": "our DFT code", "known_error": "In our r²SCAN tests, work functions were 0.2 eV too low on average and up to 0.7 (37 faces of 16 crystals), and five elements' mean surface energies within 21% of measurement; compounds' are untested."}, "notes": ["The surface stress is rough: in our test on one face of a metal, it went from 0.8 to 1.9 N/m with the mesh and the thickness.", "The cut leaves half of one plane on each side, and a face that ends in a whole plane can have very different values.", "The cut breaks 16.7 Ho–Cu (2.90 to 3.59 Å), 16.7 Ho–Pb (3.13 to 3.29 Å), 5.6 Cu–Pb (2.92 Å) and 5.6 Ho–Ho (3.67 Å) bonds per nm², for the two new faces together.", "The slab's two sides differ, so its energy and stress are their means, and any pair of numbers is in the order of the terminations.", "The slab is bare and stoichiometric. A learned potential (PET-OMat) chose its cut and starting positions, from which r²SCAN relaxed it, with its middle held. A reconstruction may have been missed, and no other thickness was tried.", "The values leave out spin–orbit coupling.", "The remaining notes are on the crystal's structure and ground state.", "A real form can lie above another if it is made at high pressure or temperature. DFT can also misrank two forms, as r²SCAN puts rutile above anatase, and hcp Co above bcc.", "Ho is calculated as trivalent, with its 4f electrons held in the core, so their moment and levels are left out. Its PAW file is pslibrary's, regenerated with an added f projector that was set by agreement with VASP.", "The ground state's values with spin–orbit coupling are our DFT code's without it, plus the changes that VASP finds in r²SCAN, since our DFT code can't add it with our PAW files that hold 4f electrons in the core."], "values": {"mean_surface_energy_J_per_m2": 1.4, "work_function_eV": [2.46, 2.81], "mean_tensile_surface_stress_averaged_over_directions_N_per_m": 0.1, "outer_atoms_move_out_from_slab_middle_A": [{"Ho": -0.38}, {"Ho": -0.38}]}, "structure": {"cell": {"a": 4.555, "c": 7.335}, "sites": [["Ho", "2a", 0, 0, 0], ["Cu", "2b", "1/3", "2/3", 0.1677], ["Pb", "2b", "1/3", "2/3", 0.7696]], "relaxed_in": "r²SCAN", "starting_structure": "a calculated one from the Materials Project", "slab": {"atoms": 24, "thickness_A": 14.7, "surface_cell": {"a": 4.56, "b": 7.89, "gamma": 90.0}}}, "ground_state": {"method": "r²SCAN", "program": "our DFT code", "energy_above_hull_meV_per_atom": 28, "magnetic_order_without_4f_moments": "none"}, "notes_on_the_results": {"notes": ["Another cut of this face gives 1.49 J/m², as the mean of its two sides.", "The remaining notes are on the crystal's structure and ground state.", "The crystal lies 28 meV per atom above another structure of this formula, one built by analogy with a form of HoAuPb, in space group F-43m."]}, "run_times": {"this_property": ["The learned potential PET-OMat, first guess at the structure, which DFT may not use (6 atoms): 7 s on 4 vCPUs (AMD EPYC).", "The learned potential PET-OMat, screening and relaxations of candidate slabs, 3 runs (at most 112 atoms): from 27 s (1 face) to 2.1 min (12 faces) on 16 vCPUs, summing to 3.5 min.", "Our DFT code, r²SCAN relaxation in a fixed cell, 6 runs (cell with vacuum): from 15 s (12 atoms, 64 k-points, 5 steps) to 4.8 min (60 atoms, 16 k-points, 6 steps) on 16 vCPUs (AMD EPYC), summing to 9.3 min.", "Our DFT code, r²SCAN single point, 7 runs: from 31 s (12 atoms, 756 k-points) to 5.1 min (60 atoms, 36 k-points, cell with vacuum) on 16 vCPUs (AMD EPYC), summing to 12 min.", "Our DFT code, r²SCAN single point, 4 runs: from 26 s (6 atoms, 1,296 k-points) to 3.4 min (6 atoms, 1,800 k-points) on 4 vCPUs (AMD EPYC), summing to 6.8 min.", "Together these used 7.0 vCPU-hours.", "These runs were for 6 cuts of its faces together."]}}